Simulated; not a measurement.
{"formula": "Hf2RuAu", "space_group": "P4/mmm", "property": "relaxed structure and formation energy", "method": {"name": "r²SCAN", "program": "our DFT code", "known_error": "On alloys and other crystals with few anions or none in our tests, it missed measured formation enthalpies by 0.05 eV per atom and volumes by 1.5% on average. Its competing phases and elements may have used any of our builds. Put on one zero, their energies agreed within 0.13 meV per atom in nine of ten, but about one magnetic run in fifty ended in another state."}, "notes": ["A learned potential took the relaxation's first steps, and DFT finished it. No distortion of lower symmetry was looked for, except any that an order of spins or orbitals brings, so the crystal may be unstable against one.", "The values with spin–orbit coupling rest on a further run, with no atom moved. All the others leave it out. In our tests on six compounds, our DFT code and VASP differed by 0.01 eV per atom on average in the coupling's effect on the formation energy.", "The hull is built from a list of measured and predicted phases of these elements, in the same method. Most of those were relaxed by a learned potential and then loosely by DFT, which in a few left the potential's cell as it was.", "In our tests the cohesive energies of 22 transition metals missed by 0.4 eV per atom on average, and a compound carries its elements' errors in proportion.", "The states at the Fermi level are averaged over about 0.1 eV.", "The formation energy is relative to hcp Hf, hcp Ru and fcc Au.", "Our list of phases has no other structure of this formula, so none was compared."], "structure": {"cell": {"a": 3.208, "c": 7.065}, "sites": [["Hf", "2g", 0, 0, 0.232], ["Ru", "1c", 0.5, 0.5, 0], ["Au", "1d", 0.5, 0.5, 0.5]], "relaxed_in": "r²SCAN", "before_relaxation": {"source": "a calculated one from the Alexandria database", "space_group": "P4/mmm", "cell": {"a": 3.236, "c": 7.034}, "sites": [["Hf", "2g", 0, 0, 0.2332], ["Ru", "1c", 0.5, 0.5, 0], ["Au", "1d", 0.5, 0.5, 0.5]]}}, "values": {"formation_energy_eV_per_atom": -0.623, "energy_above_hull_meV_per_atom": 101, "cohesive_energy_eV_per_atom": 6.23, "band_gap_eV": 0.0, "states_at_fermi_level_per_eV_per_atom": 0.61, "unenhanced_sommerfeld_coefficient_mJ_per_K2_per_mol_of_atoms": 1.43, "density_g_per_cm3": 14.96, "volume_Å3_per_atom": 18.17, "magnetic_order": "none", "formation_energy_with_spin_orbit_eV_per_atom": -0.645, "band_gap_with_spin_orbit_eV": 0.0, "states_at_fermi_level_with_spin_orbit_per_eV_per_atom": 0.59, "dimensions_of_bonding": 3, "is_polar": false, "nearest_neighbours_Å": {"Hf–Ru": 2.8, "Hf–Au": 2.95}, "neighbours": {"Hf": "4 Ru at 2.80 Å, 4 Au at 2.95 Å and 6 Hf (4 at 3.21, 1 at 3.28 and 1 at 3.79 Å)", "Ru": "8 Hf at 2.80 Å and 4 Ru at 3.21 Å", "Au": "8 Hf at 2.95 Å and 4 Au at 3.21 Å"}, "shortest_distances_of_other_pairs_Å": {"Ru–Au": 3.53}, "lowest_mixture_of_other_formulas": [{"formula": "HfAu", "space_group": "P4/nmm", "share_of_atoms": 0.5, "formation_energy_eV_per_atom": -0.584, "structure_is_from": "the Materials Project"}, {"formula": "HfRu", "space_group": "Pm-3m", "share_of_atoms": 0.5, "formation_energy_eV_per_atom": -0.864, "structure_is_from": "the Materials Project"}], "energy_above_that_mixture_meV_per_atom": 101}, "notes_on_the_results": {"notes": ["No lower state came from starting with parallel or opposed spins."]}, "run_times": {"relaxation_and_ground_state": ["The learned potential PET-MAD, first guess at the structure, which DFT may not use (4 atoms): 15 s on 4 vCPUs (AMD EPYC).", "Our DFT code, r²SCAN single point, 11 runs: from 5 s (4 atoms, 432 k-points, light settings) to 27 s (8 atoms, 256 k-points, spin-polarised, light settings) on 4 vCPUs, summing to 2.5 min.", "Our DFT code, r²SCAN relaxation (4 atoms, 576 k-points, 6 steps): 18 s on 4 vCPUs (Intel Xeon).", "Our DFT code, r²SCAN relaxation (4 atoms, 2,890 k-points, 8 steps): 24 s on 16 vCPUs (Intel Xeon).", "Our DFT code, r²SCAN single point with band energies (4 atoms, 576 k-points, bands at 270 k-points): 26 s on 4 vCPUs (Intel Xeon).", "Our DFT code, r²SCAN single point with density of states (4 atoms, 2,000 k-points): 32 s on 4 vCPUs (Intel Xeon).", "Our DFT code, r²SCAN+SOC single point with density of states (4 atoms, 2,000 k-points): 14 s on 16 vCPUs (AMD EPYC).", "Together these used 26 vCPU-minutes."]}}